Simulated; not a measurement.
{"material": "amorphous P₀.₆Ti₀.₄O₂.₃ on 4H-SiC", "family": "amorphous insulators on GaN and silicon carbide", "design": {"channel": "4H-SiC", "host": "P", "guest": "Ti", "share": 0.4, "nitrogen": 0}, "what": "one periodic stack of amorphous P₀.₆Ti₀.₄O₂.₃ and 4H-SiC(0001), with two interfaces", "formula": "Ti12C120H24O81P18Si120", "method": "Quenched from the melt with the learned potential PET-MAD, and partly relaxed in r²SCAN with the channel's inner planes held. The barriers use this stack's line-up, HSE06 edges for the channel, and dielectric-dependent PBE0 edges for the vibrating glass. The channel is two mirrored halves, whose backs are capped with hydrogen and face each other across a gap.", "check_against_measurements": {"summary": "Barriers for holes were compared with 18 photoemission values from three groups, mostly of simple oxides on GaN. A change of insulator within one group's values was 0.63 eV off, against 1.03 eV for predicting no change, but among the metal oxides alone it was hardly better than predicting no change. Barriers for electrons failed the same check (1.6 eV off, no better than no change), and oxynitrides, the interface's own dipole and the other properties are unchecked.", "properties": {"barrier for holes": {"bar": "missed, with an error in a change of 0.63 eV, where 0.5 was allowed and predicting no change gives 1.03", "least_change_taken_as_resolved": "0.65 eV"}}, "failed": {"barrier for electrons": "an error in a change of 1.63 eV, against a bar of 0.50 and 1.60 for predicting no change"}}, "caveats": ["The hybrid's gaps of these glasses can miss those of real films by about 2 eV either way. Silica's is 9.9 eV against a measured 8.9 (Afanas'ev and Stesmans, 2000), and MgO's barriers on GaN are 2.3 eV for holes and 0.1 for electrons, against a measured 1.2 and 2.8 (Supardan and colleagues, 2019)."], "caution": "Some of these results are doubtful; see the notes after them.", "quench_ps": 14.1, "barriers_ev": {"electrons": 1.968, "holes": 1.201}, "r2scan_gap_at_one_k_point_ev": 0.925, "largest_force_left_ev_angstrom": 0.095, "structure_from_learned_potential": {"lattice_angstrom": [[9.228, 5.328, 0.0], [-9.228, 5.328, 0.0], [0.0, 0.0, 47.154]], "sites_fractional": [["Si", 0.0003, 0.5054, 0.5815], ["Si", 0.1643, 0.8324, 0.5802], ["Si", 0.0003, 0.0051, 0.5813], ["Si", 0.1648, 0.3347, 0.5812], ["Si", 0.3248, 0.6645, 0.5819], ["Si", 0.3298, 0.1685, 0.5783], ["Si", 0.4919, 0.5052, 0.5826], ["Si", 0.6674, 0.8395, 0.581], ["Si", 0.4948, 0.0036, 0.5799], ["Si", 0.6584, 0.3323, 0.5805], ["Si", 0.8279, 0.6677, 0.5816], ["Si", 0.8319, 0.1717, 0.5806], ["C", 0.1641, 0.6679, 0.5667], ["C", 0.3295, 0.0012, 0.5667], ["C", 0.1649, 0.1691, 0.5672], ["C", 0.3288, 0.5016, 0.5677], ["C", 0.4959, 0.8351, 0.5695], ["C", 0.4966, 0.3389, 0.5679], ["C", 0.6623, 0.6686, 0.5687], ["C", 0.8338, 0.005, 0.5678], ["C", 0.6634, 0.1685, 0.5676], ["C", 0.8283, 0.4995, 0.5693], ["C", 0.9961, 0.8345, 0.5688], ["C", 0.9991, 0.3372, 0.5683], ["Si", 0.1664, 0.6664, 0.5274], ["Si", 0.3326, 0.9997, 0.527], ["Si", 0.1663, 0.1671, 0.5273], ["Si", 0.3325, 0.5002, 0.5278], ["Si", 0.4989, 0.8333, 0.5282], ["Si", 0.4996, 0.3351, 0.5276], ["Si", 0.6657, 0.6667, 0.5281], ["Si", 0.8337, 0.001, 0.5277], ["Si", 0.6663, 0.167, 0.5274], ["Si", 0.8324, 0.4999, 0.5281], ["Si", 0.999, 0.8333, 0.5281], ["Si", 0.0003, 0.3344, 0.528], ["C", 0.1667, 0.5, 0.5145], ["C", 0.3333, 0.8333, 0.5145], ["C", 0.1667, 1.0, 0.5145], ["C", 0.3333, 0.3333, 0.5145], ["C", 0.5, 0.6667, 0.5145], ["C", 0.5, 0.1667, 0.5145], ["C", 0.6667, 0.5, 0.5145], ["C", 0.8333, 0.8333, 0.5145], ["C", 0.6667, 1.0, 0.5145], ["C", 0.8333, 0.3333, 0.5145], ["C", 0.0, 0.6667, 0.5145], ["C", 0.0, 0.1667, 0.5145], ["Si", 0.1667, 0.5, 0.4744], ["Si", 0.3333, 0.8333, 0.4744], ["Si", 0.1667, 1.0, 0.4744], ["Si", 0.3333, 0.3333, 0.4744], ["Si", 0.5, 0.6667, 0.4744], ["Si", 0.5, 0.1667, 0.4744], ["Si", 0.6667, 0.5, 0.4744], ["Si", 0.8333, 0.8333, 0.4744], ["Si", 0.6667, 1.0, 0.4744], ["Si", 0.8333, 0.3333, 0.4744], ["Si", 0.0, 0.6667, 0.4744], ["Si", 0.0, 0.1667, 0.4744], ["C", 0.1667, 0.6667, 0.461], ["C", 0.3333, 0.0, 0.461], ["C", 0.1667, 0.1667, 0.461], ["C", 0.3333, 0.5, 0.461], ["C", 0.5, 0.8333, 0.461], ["C", 0.5, 0.3333, 0.461], ["C", 0.6667, 0.6667, 0.461], ["C", 0.8333, 0.0, 0.461], ["C", 0.6667, 0.1667, 0.461], ["C", 0.8333, 0.5, 0.461], ["C", 0.0, 0.8333, 0.461], ["C", 0.0, 0.3333, 0.461], ["Si", 0.1667, 0.6667, 0.421], ["Si", 0.3333, 0.0, 0.421], ["Si", 0.1667, 0.1667, 0.421], ["Si", 0.3333, 0.5, 0.421], ["Si", 0.5, 0.8333, 0.421], ["Si", 0.5, 0.3333, 0.421], ["Si", 0.6667, 0.6667, 0.421], ["Si", 0.8333, 0.0, 0.421], ["Si", 0.6667, 0.1667, 0.421], ["Si", 0.8333, 0.5, 0.421], ["Si", 0.0, 0.8333, 0.421], ["Si", 0.0, 0.3333, 0.421], ["C", 1.0, 0.5, 0.4077], ["C", 0.1667, 0.8333, 0.4077], ["C", 0.0, 0.0, 0.4077], ["C", 0.1667, 0.3333, 0.4077], ["C", 0.3333, 0.6667, 0.4077], ["C", 0.3333, 0.1667, 0.4077], ["C", 0.5, 0.5, 0.4077], ["C", 0.6667, 0.8333, 0.4077], ["C", 0.5, 1.0, 0.4077], ["C", 0.6667, 0.3333, 0.4077], ["C", 0.8333, 0.6667, 0.4077], ["C", 0.8333, 0.1667, 0.4077], ["Si", 1.0, 0.5, 0.3676], ["Si", 0.1667, 0.8333, 0.3676], ["Si", 0.0, 0.0, 0.3676], ["Si", 0.1667, 0.3333, 0.3676], ["Si", 0.3333, 0.6667, 0.3676], ["Si", 0.3333, 0.1667, 0.3676], ["Si", 0.5, 0.5, 0.3676], ["Si", 0.6667, 0.8333, 0.3676], ["Si", 0.5, 1.0, 0.3676], ["Si", 0.6667, 0.3333, 0.3676], ["Si", 0.8333, 0.6667, 0.3676], ["Si", 0.8333, 0.1667, 0.3676], ["C", 0.1667, 0.6667, 0.3542], ["C", 0.3333, 0.0, 0.3542], ["C", 0.1667, 0.1667, 0.3542], ["C", 0.3333, 0.5, 0.3542], ["C", 0.5, 0.8333, 0.3542], ["C", 0.5, 0.3333, 0.3542], ["C", 0.6667, 0.6667, 0.3542], ["C", 0.8333, 0.0, 0.3542], ["C", 0.6667, 0.1667, 0.3542], ["C", 0.8333, 0.5, 0.3542], ["C", 0.0, 0.8333, 0.3542], ["C", 0.0, 0.3333, 0.3542], ["H", 0.1667, 0.6667, 0.3315], ["H", 0.3333, 0.0, 0.3315], ["H", 0.1667, 0.1667, 0.3315], ["H", 0.3333, 0.5, 0.3315], ["H", 0.5, 0.8333, 0.3315], ["H", 0.5, 0.3333, 0.3315], ["H", 0.6667, 0.6667, 0.3315], ["H", 0.8333, 0.0, 0.3315], ["H", 0.6667, 0.1667, 0.3315], ["H", 0.8333, 0.5, 0.3315], ["H", 0.0, 0.8333, 0.3315], ["H", 0.0, 0.3333, 0.3315], ["Si", 0.9971, 0.4976, 0.9999], ["Si", 0.1654, 0.8375, 0.0002], ["Si", 0.9988, 0.9973, 0.0027], ["Si", 0.1644, 0.3301, 0.0014], ["Si", 0.3368, 0.6681, 0.0011], ["Si", 0.3272, 0.1754, 0.9966], ["Si", 0.5014, 0.5027, 0.001], ["Si", 0.661, 0.832, 0.0009], ["Si", 0.4981, 0.0011, 0.9966], ["Si", 0.6729, 0.334, 0.9986], ["Si", 0.8358, 0.6721, 0.0021], ["Si", 0.8341, 0.165, 0.0002], ["C", 0.1671, 0.6677, 0.0113], ["C", 0.3312, 0.0064, 0.0111], ["C", 0.1635, 0.1654, 0.0143], ["C", 0.3326, 0.4986, 0.0139], ["C", 0.4986, 0.8344, 0.0141], ["C", 0.5025, 0.3344, 0.0108], ["C", 0.667, 0.6683, 0.014], ["C", 0.8301, 0.9968, 0.0132], ["C", 0.6682, 0.1675, 0.0125], ["C", 0.8338, 0.5026, 0.0132], ["C", 0.0009, 0.8336, 0.0157], ["C", 0.9994, 0.3338, 0.0137], ["Si", 0.167, 0.6671, 0.053], ["Si", 0.3332, 0.002, 0.0521], ["Si", 0.1667, 0.1661, 0.0538], ["Si", 0.3334, 0.4998, 0.0538], ["Si", 0.4999, 0.8341, 0.0535], ["Si", 0.5004, 0.3326, 0.0525], ["Si", 0.6665, 0.667, 0.054], ["Si", 0.8321, 0.9993, 0.0537], ["Si", 0.6666, 0.1666, 0.0527], ["Si", 0.8332, 0.4999, 0.0535], ["Si", 0.0007, 0.8336, 0.0546], ["Si", 0.9995, 0.3334, 0.0536], ["C", 0.1667, 0.5, 0.0666], ["C", 0.3333, 0.8333, 0.0666], ["C", 0.1667, 1.0, 0.0666], ["C", 0.3333, 0.3333, 0.0666], ["C", 0.5, 0.6667, 0.0666], ["C", 0.5, 0.1667, 0.0666], ["C", 0.6667, 0.5, 0.0666], ["C", 0.8333, 0.8333, 0.0666], ["C", 0.6667, 1.0, 0.0666], ["C", 0.8333, 0.3333, 0.0666], ["C", 0.0, 0.6667, 0.0666], ["C", 0.0, 0.1667, 0.0666], ["Si", 0.1667, 0.5, 0.1068], ["Si", 0.3333, 0.8333, 0.1068], ["Si", 0.1667, 1.0, 0.1068], ["Si", 0.3333, 0.3333, 0.1068], ["Si", 0.5, 0.6667, 0.1068], ["Si", 0.5, 0.1667, 0.1068], ["Si", 0.6667, 0.5, 0.1068], ["Si", 0.8333, 0.8333, 0.1068], ["Si", 0.6667, 1.0, 0.1068], ["Si", 0.8333, 0.3333, 0.1068], ["Si", 0.0, 0.6667, 0.1068], ["Si", 0.0, 0.1667, 0.1068], ["C", 0.1667, 0.6667, 0.1202], ["C", 0.3333, 0.0, 0.1202], ["C", 0.1667, 0.1667, 0.1202], ["C", 0.3333, 0.5, 0.1202], ["C", 0.5, 0.8333, 0.1202], ["C", 0.5, 0.3333, 0.1202], ["C", 0.6667, 0.6667, 0.1202], ["C", 0.8333, 0.0, 0.1202], ["C", 0.6667, 0.1667, 0.1202], ["C", 0.8333, 0.5, 0.1202], ["C", 0.0, 0.8333, 0.1202], ["C", 0.0, 0.3333, 0.1202], ["Si", 0.1667, 0.6667, 0.1602], ["Si", 0.3333, 0.0, 0.1602], ["Si", 0.1667, 0.1667, 0.1602], ["Si", 0.3333, 0.5, 0.1602], ["Si", 0.5, 0.8333, 0.1602], ["Si", 0.5, 0.3333, 0.1602], ["Si", 0.6667, 0.6667, 0.1602], ["Si", 0.8333, 0.0, 0.1602], ["Si", 0.6667, 0.1667, 0.1602], ["Si", 0.8333, 0.5, 0.1602], ["Si", 0.0, 0.8333, 0.1602], ["Si", 0.0, 0.3333, 0.1602], ["C", 1.0, 0.5, 0.1734], ["C", 0.1667, 0.8333, 0.1734], ["C", 0.0, 0.0, 0.1734], ["C", 0.1667, 0.3333, 0.1734], ["C", 0.3333, 0.6667, 0.1734], ["C", 0.3333, 0.1667, 0.1734], ["C", 0.5, 0.5, 0.1734], ["C", 0.6667, 0.8333, 0.1734], ["C", 0.5, 1.0, 0.1734], ["C", 0.6667, 0.3333, 0.1734], ["C", 0.8333, 0.6667, 0.1734], ["C", 0.8333, 0.1667, 0.1734], ["Si", 1.0, 0.5, 0.2136], ["Si", 0.1667, 0.8333, 0.2136], ["Si", 0.0, 0.0, 0.2136], ["Si", 0.1667, 0.3333, 0.2136], ["Si", 0.3333, 0.6667, 0.2136], ["Si", 0.3333, 0.1667, 0.2136], ["Si", 0.5, 0.5, 0.2136], ["Si", 0.6667, 0.8333, 0.2136], ["Si", 0.5, 1.0, 0.2136], ["Si", 0.6667, 0.3333, 0.2136], ["Si", 0.8333, 0.6667, 0.2136], ["Si", 0.8333, 0.1667, 0.2136], ["C", 0.1667, 0.6667, 0.227], ["C", 0.3333, 0.0, 0.227], ["C", 0.1667, 0.1667, 0.227], ["C", 0.3333, 0.5, 0.227], ["C", 0.5, 0.8333, 0.227], ["C", 0.5, 0.3333, 0.227], ["C", 0.6667, 0.6667, 0.227], ["C", 0.8333, 0.0, 0.227], ["C", 0.6667, 0.1667, 0.227], ["C", 0.8333, 0.5, 0.227], ["C", 0.0, 0.8333, 0.227], ["C", 0.0, 0.3333, 0.227], ["H", 0.1667, 0.6667, 0.2497], ["H", 0.3333, 0.0, 0.2497], ["H", 0.1667, 0.1667, 0.2497], ["H", 0.3333, 0.5, 0.2497], ["H", 0.5, 0.8333, 0.2497], ["H", 0.5, 0.3333, 0.2497], ["H", 0.6667, 0.6667, 0.2497], ["H", 0.8333, 0.0, 0.2497], ["H", 0.6667, 0.1667, 0.2497], ["H", 0.8333, 0.5, 0.2497], ["H", 0.0, 0.8333, 0.2497], ["H", 0.0, 0.3333, 0.2497], ["O", 0.2068, 0.0035, 0.7159], ["P", 0.4984, 0.8898, 0.7165], ["O", 0.8145, 0.8026, 0.6591], ["O", 0.2258, 0.8279, 0.8112], ["O", 0.5069, 0.534, 0.966], ["O", 0.9142, 0.5264, 0.7526], ["O", 0.0155, 0.6349, 0.8667], ["O", 0.3031, 0.647, 0.6164], ["O", 0.6356, 0.8028, 0.9651], ["O", 0.9731, 0.8447, 0.8693], ["O", 0.2064, 0.3009, 0.8269], ["P", 0.0983, 0.1356, 0.8359], ["O", 0.8526, 0.5335, 0.9249], ["Ti", 0.3662, 0.5447, 0.6458], ["O", 0.4894, 0.6553, 0.9217], ["O", 0.9825, 0.4394, 0.7095], ["P", 0.9923, 0.8373, 0.9535], ["O", 0.1277, 0.8319, 0.9653], ["O", 0.3048, 0.396, 0.9253], ["O", 0.559, 0.7135, 0.751], ["O", 0.3106, 0.217, 0.9637], ["O", 0.6468, 0.9032, 0.7068], ["Ti", 0.6236, 0.5009, 0.6994], ["O", 0.3045, 0.7158, 0.8498], ["O", 0.8145, 0.661, 0.6165], ["O", 0.2533, 0.3364, 0.6657], ["O", 0.9511, 0.9699, 0.7163], ["P", 0.8276, 0.6714, 0.6496], ["O", 0.167, 0.2188, 0.7115], ["O", 0.9486, 0.1009, 0.8396], ["P", 0.4798, 0.1656, 0.6274], ["O", 0.3608, 0.6609, 0.9659], ["O", 0.7393, 0.4331, 0.7125], ["O", 0.3333, 0.5329, 0.7988], ["O", 0.9881, 0.8456, 0.9227], ["O", 0.1953, 0.5715, 0.6654], ["O", 0.4804, 0.0114, 0.7036], ["O", 0.1017, 0.3092, 0.7787], ["O", 0.8552, 0.1568, 0.9664], ["O", 0.2522, 0.8496, 0.6668], ["P", 0.1801, 0.3958, 0.8034], ["O", 0.0119, 0.5286, 0.6157], ["O", 0.6876, 0.0454, 0.6564], ["O", 0.7526, 0.5856, 0.8648], ["O", 0.4865, 0.0325, 0.6153], ["P", 0.8202, 0.1935, 0.6484], ["O", 0.3974, 0.5017, 0.8761], ["O", 0.0193, 0.0288, 0.6157], ["O", 0.9974, 0.9749, 0.9677], ["O", 0.932, 0.7172, 0.8246], ["P", 0.1057, 0.0576, 0.7052], ["Ti", 0.3231, 0.0054, 0.6848], ["O", 0.831, 0.185, 0.615], ["Ti", 0.1322, 0.6769, 0.6401], ["P", 0.1956, 0.2456, 0.9401], ["O", 0.4585, 0.1609, 0.6587], ["P", 0.0697, 0.6693, 0.7541], ["O", 0.0361, 0.2224, 0.9261], ["O", 0.3439, 0.1657, 0.6142], ["O", 0.1726, 0.8239, 0.6143], ["O", 0.4293, 0.3408, 0.7104], ["Ti", 0.2, 0.7067, 0.8789], ["O", 0.2382, 0.5794, 0.9044], ["O", 0.6868, 0.8589, 0.615], ["P", 0.3153, 0.378, 0.6979], ["O", 0.7164, 0.6745, 0.7163], ["O", 0.1568, 0.3173, 0.9672], ["O", 0.951, 0.1743, 0.6587], ["O", 0.4915, 0.8125, 0.7968], ["O", 0.7732, 0.0311, 0.9183], ["O", 0.1752, 0.1189, 0.8631], ["O", 0.4968, 0.9911, 0.9639], ["O", 0.5068, 0.9176, 0.7492], ["O", 0.2567, 0.4632, 0.7146], ["P", 0.9024, 0.685, 0.8574], ["O", 0.1227, 0.0416, 0.8129], ["O", 0.4712, 0.5129, 0.6173], ["O", 0.9789, 0.4799, 0.9652], ["O", 0.1684, 0.3243, 0.6159], ["O", 0.8553, 0.7049, 0.9672], ["Ti", 0.2729, 0.6694, 0.8108], ["O", 0.8487, 0.2979, 0.9264], ["P", 0.8449, 0.4225, 0.9435], ["Ti", 0.1029, 0.1709, 0.6431], ["O", 0.0404, 0.7861, 0.7663], ["O", 0.7757, 0.2522, 0.7404], ["O", 0.6178, 0.3018, 0.616], ["O", 0.6991, 0.5356, 0.6619], ["O", 0.4962, 0.7358, 0.6554], ["Ti", 0.084, 0.8562, 0.8046], ["O", 0.115, 0.4831, 0.8191], ["O", 0.1263, 0.0482, 0.672], ["O", 0.2318, 0.8891, 0.8888], ["O", 0.7064, 0.3477, 0.9639], ["O", 0.9712, 0.6841, 0.6578], ["Ti", 0.1246, 0.9772, 0.8907], ["O", 0.7391, 0.9372, 0.7664], ["O", 0.8191, 0.3218, 0.6583], ["O", 0.4544, 0.526, 0.6821], ["O", 0.1898, 0.1257, 0.9211], ["P", 0.8483, 0.3981, 0.7288], ["Ti", 0.7502, 0.845, 0.7317], ["P", 0.3459, 0.5238, 0.9028], ["O", 0.1246, 0.7053, 0.7234], ["P", 0.5713, 0.838, 0.7698], ["O", 0.3768, 0.7435, 0.7087], ["Ti", 0.6759, 0.8655, 0.653], ["P", 0.8723, 0.1631, 0.933], ["O", 0.1758, 0.6453, 0.771], ["Ti", 0.179, 0.5775, 0.7044], ["P", 0.4994, 0.6665, 0.9538]]}, "structure_after_r2scan": {"lattice_angstrom": [[9.228, 5.328, 0.0], [-9.228, 5.328, 0.0], [0.0, 0.0, 47.154]], "sites_fractional": [["Si", 0.003, 0.5023, 0.5818], ["Si", 0.1674, 0.83, 0.5805], ["Si", 0.0019, 0.0029, 0.5812], ["Si", 0.1687, 0.3337, 0.5819], ["Si", 0.3284, 0.6633, 0.5819], ["Si", 0.3324, 0.1659, 0.5787], ["Si", 0.4956, 0.5024, 0.5823], ["Si", 0.6704, 0.8359, 0.5812], ["Si", 0.498, 0.0013, 0.5797], ["Si", 0.6611, 0.3305, 0.5804], ["Si", 0.8323, 0.6656, 0.5819], ["Si", 0.8333, 0.1681, 0.5808], ["C", 0.1662, 0.6656, 0.5666], ["C", 0.3318, 0.9992, 0.5667], ["C", 0.1676, 0.1675, 0.5674], ["C", 0.3318, 0.5003, 0.5678], ["C", 0.4993, 0.8334, 0.5695], ["C", 0.4985, 0.3361, 0.5677], ["C", 0.6663, 0.6662, 0.5687], ["C", 0.8348, 0.0025, 0.5677], ["C", 0.6662, 0.167, 0.5674], ["C", 0.8312, 0.4977, 0.5693], ["C", 0.999, 0.8328, 0.5689], ["C", 0.001, 0.334, 0.5687], ["Si", 0.1666, 0.666, 0.5275], ["Si", 0.3327, 0.9993, 0.5272], ["Si", 0.1668, 0.167, 0.5275], ["Si", 0.3327, 0.4999, 0.528], ["Si", 0.4995, 0.8331, 0.5283], ["Si", 0.4997, 0.3346, 0.5276], ["Si", 0.6664, 0.6663, 0.5282], ["Si", 0.8338, 0.0005, 0.5278], ["Si", 0.6668, 0.1667, 0.5275], ["Si", 0.8329, 0.4993, 0.5283], ["Si", 0.9995, 0.8331, 0.5282], ["Si", 0.0008, 0.3338, 0.5282], ["C", 0.1667, 0.5, 0.5145], ["C", 0.3333, 0.8333, 0.5145], ["C", 0.1667, 1.0, 0.5145], ["C", 0.3333, 0.3333, 0.5145], ["C", 0.5, 0.6667, 0.5145], ["C", 0.5, 0.1667, 0.5145], ["C", 0.6667, 0.5, 0.5145], ["C", 0.8333, 0.8333, 0.5145], ["C", 0.6667, 1.0, 0.5145], ["C", 0.8333, 0.3333, 0.5145], ["C", 0.0, 0.6667, 0.5145], ["C", 0.0, 0.1667, 0.5145], ["Si", 0.1667, 0.5, 0.4744], ["Si", 0.3333, 0.8333, 0.4744], ["Si", 0.1667, 1.0, 0.4744], ["Si", 0.3333, 0.3333, 0.4744], ["Si", 0.5, 0.6667, 0.4744], ["Si", 0.5, 0.1667, 0.4744], ["Si", 0.6667, 0.5, 0.4744], ["Si", 0.8333, 0.8333, 0.4744], ["Si", 0.6667, 1.0, 0.4744], ["Si", 0.8333, 0.3333, 0.4744], ["Si", 0.0, 0.6667, 0.4744], ["Si", 0.0, 0.1667, 0.4744], ["C", 0.1667, 0.6667, 0.461], ["C", 0.3333, 0.0, 0.461], ["C", 0.1667, 0.1667, 0.461], ["C", 0.3333, 0.5, 0.461], ["C", 0.5, 0.8333, 0.461], ["C", 0.5, 0.3333, 0.461], ["C", 0.6667, 0.6667, 0.461], ["C", 0.8333, 0.0, 0.461], ["C", 0.6667, 0.1667, 0.461], ["C", 0.8333, 0.5, 0.461], ["C", 0.0, 0.8333, 0.461], ["C", 0.0, 0.3333, 0.461], ["Si", 0.1667, 0.6667, 0.421], ["Si", 0.3333, 0.0, 0.421], ["Si", 0.1667, 0.1667, 0.421], ["Si", 0.3333, 0.5, 0.421], ["Si", 0.5, 0.8333, 0.421], ["Si", 0.5, 0.3333, 0.421], ["Si", 0.6667, 0.6667, 0.421], ["Si", 0.8333, 0.0, 0.421], ["Si", 0.6667, 0.1667, 0.421], ["Si", 0.8333, 0.5, 0.421], ["Si", 0.0, 0.8333, 0.421], ["Si", 0.0, 0.3333, 0.421], ["C", 1.0, 0.5, 0.4077], ["C", 0.1667, 0.8333, 0.4077], ["C", 0.0, 0.0, 0.4077], ["C", 0.1667, 0.3333, 0.4077], ["C", 0.3333, 0.6667, 0.4077], ["C", 0.3333, 0.1667, 0.4077], ["C", 0.5, 0.5, 0.4077], ["C", 0.6667, 0.8333, 0.4077], ["C", 0.5, 1.0, 0.4077], ["C", 0.6667, 0.3333, 0.4077], ["C", 0.8333, 0.6667, 0.4077], ["C", 0.8333, 0.1667, 0.4077], ["Si", 1.0, 0.5, 0.3676], ["Si", 0.1667, 0.8333, 0.3676], ["Si", 0.0, 0.0, 0.3676], ["Si", 0.1667, 0.3333, 0.3676], ["Si", 0.3333, 0.6667, 0.3676], ["Si", 0.3333, 0.1667, 0.3676], ["Si", 0.5, 0.5, 0.3676], ["Si", 0.6667, 0.8333, 0.3676], ["Si", 0.5, 1.0, 0.3676], ["Si", 0.6667, 0.3333, 0.3676], ["Si", 0.8333, 0.6667, 0.3676], ["Si", 0.8333, 0.1667, 0.3676], ["C", 0.1667, 0.6667, 0.3542], ["C", 0.3333, 0.0, 0.3542], ["C", 0.1667, 0.1667, 0.3542], ["C", 0.3333, 0.5, 0.3542], ["C", 0.5, 0.8333, 0.3542], ["C", 0.5, 0.3333, 0.3542], ["C", 0.6667, 0.6667, 0.3542], ["C", 0.8333, 0.0, 0.3542], ["C", 0.6667, 0.1667, 0.3542], ["C", 0.8333, 0.5, 0.3542], ["C", 0.0, 0.8333, 0.3542], ["C", 0.0, 0.3333, 0.3542], ["H", 0.1667, 0.6667, 0.3315], ["H", 0.3333, 0.0, 0.3315], ["H", 0.1667, 0.1667, 0.3315], ["H", 0.3333, 0.5, 0.3315], ["H", 0.5, 0.8333, 0.3315], ["H", 0.5, 0.3333, 0.3315], ["H", 0.6667, 0.6667, 0.3315], ["H", 0.8333, 0.0, 0.3315], ["H", 0.6667, 0.1667, 0.3315], ["H", 0.8333, 0.5, 0.3315], ["H", 0.0, 0.8333, 0.3315], ["H", 0.0, 0.3333, 0.3315], ["Si", 0.9976, 0.4966, 0.9997], ["Si", 0.1662, 0.8362, 0.0003], ["Si", 0.9993, 0.9965, 0.0025], ["Si", 0.1657, 0.3292, 0.0009], ["Si", 0.3375, 0.6671, 0.0009], ["Si", 0.3279, 0.1724, 0.9967], ["Si", 0.5016, 0.5011, 0.0013], ["Si", 0.6619, 0.831, 0.001], ["Si", 0.4988, 0.0001, 0.9967], ["Si", 0.6736, 0.3327, 0.9984], ["Si", 0.8363, 0.6708, 0.0021], ["Si", 0.835, 0.1641, 0.0], ["C", 0.1675, 0.6663, 0.0112], ["C", 0.332, 0.0047, 0.0113], ["C", 0.164, 0.1644, 0.0142], ["C", 0.3328, 0.4978, 0.0138], ["C", 0.4991, 0.8335, 0.0139], ["C", 0.503, 0.3329, 0.0107], ["C", 0.6678, 0.6671, 0.0141], ["C", 0.8309, 0.9961, 0.0131], ["C", 0.669, 0.1665, 0.0124], ["C", 0.8343, 0.5016, 0.0131], ["C", 0.0014, 0.8329, 0.0157], ["C", 0.0006, 0.3331, 0.0134], ["Si", 0.1671, 0.6667, 0.0528], ["Si", 0.3331, 0.0016, 0.0521], ["Si", 0.1665, 0.1658, 0.0536], ["Si", 0.3331, 0.4995, 0.0536], ["Si", 0.4999, 0.8338, 0.0533], ["Si", 0.5005, 0.3323, 0.0524], ["Si", 0.6668, 0.6668, 0.0538], ["Si", 0.8321, 0.999, 0.0535], ["Si", 0.6668, 0.1665, 0.0525], ["Si", 0.8332, 0.4998, 0.0533], ["Si", 0.0007, 0.8336, 0.0545], ["Si", 0.9998, 0.3332, 0.0533], ["C", 0.1667, 0.5, 0.0666], ["C", 0.3333, 0.8333, 0.0666], ["C", 0.1667, 1.0, 0.0666], ["C", 0.3333, 0.3333, 0.0666], ["C", 0.5, 0.6667, 0.0666], ["C", 0.5, 0.1667, 0.0666], ["C", 0.6667, 0.5, 0.0666], ["C", 0.8333, 0.8333, 0.0666], ["C", 0.6667, 1.0, 0.0666], ["C", 0.8333, 0.3333, 0.0666], ["C", 0.0, 0.6667, 0.0666], ["C", 0.0, 0.1667, 0.0666], ["Si", 0.1667, 0.5, 0.1068], ["Si", 0.3333, 0.8333, 0.1068], ["Si", 0.1667, 1.0, 0.1068], ["Si", 0.3333, 0.3333, 0.1068], ["Si", 0.5, 0.6667, 0.1068], ["Si", 0.5, 0.1667, 0.1068], ["Si", 0.6667, 0.5, 0.1068], ["Si", 0.8333, 0.8333, 0.1068], ["Si", 0.6667, 1.0, 0.1068], ["Si", 0.8333, 0.3333, 0.1068], ["Si", 0.0, 0.6667, 0.1068], ["Si", 0.0, 0.1667, 0.1068], ["C", 0.1667, 0.6667, 0.1202], ["C", 0.3333, 0.0, 0.1202], ["C", 0.1667, 0.1667, 0.1202], ["C", 0.3333, 0.5, 0.1202], ["C", 0.5, 0.8333, 0.1202], ["C", 0.5, 0.3333, 0.1202], ["C", 0.6667, 0.6667, 0.1202], ["C", 0.8333, 0.0, 0.1202], ["C", 0.6667, 0.1667, 0.1202], ["C", 0.8333, 0.5, 0.1202], ["C", 0.0, 0.8333, 0.1202], ["C", 0.0, 0.3333, 0.1202], ["Si", 0.1667, 0.6667, 0.1602], ["Si", 0.3333, 0.0, 0.1602], ["Si", 0.1667, 0.1667, 0.1602], ["Si", 0.3333, 0.5, 0.1602], ["Si", 0.5, 0.8333, 0.1602], ["Si", 0.5, 0.3333, 0.1602], ["Si", 0.6667, 0.6667, 0.1602], ["Si", 0.8333, 0.0, 0.1602], ["Si", 0.6667, 0.1667, 0.1602], ["Si", 0.8333, 0.5, 0.1602], ["Si", 0.0, 0.8333, 0.1602], ["Si", 0.0, 0.3333, 0.1602], ["C", 1.0, 0.5, 0.1734], ["C", 0.1667, 0.8333, 0.1734], ["C", 0.0, 0.0, 0.1734], ["C", 0.1667, 0.3333, 0.1734], ["C", 0.3333, 0.6667, 0.1734], ["C", 0.3333, 0.1667, 0.1734], ["C", 0.5, 0.5, 0.1734], ["C", 0.6667, 0.8333, 0.1734], ["C", 0.5, 1.0, 0.1734], ["C", 0.6667, 0.3333, 0.1734], ["C", 0.8333, 0.6667, 0.1734], ["C", 0.8333, 0.1667, 0.1734], ["Si", 1.0, 0.5, 0.2136], ["Si", 0.1667, 0.8333, 0.2136], ["Si", 0.0, 0.0, 0.2136], ["Si", 0.1667, 0.3333, 0.2136], ["Si", 0.3333, 0.6667, 0.2136], ["Si", 0.3333, 0.1667, 0.2136], ["Si", 0.5, 0.5, 0.2136], ["Si", 0.6667, 0.8333, 0.2136], ["Si", 0.5, 1.0, 0.2136], ["Si", 0.6667, 0.3333, 0.2136], ["Si", 0.8333, 0.6667, 0.2136], ["Si", 0.8333, 0.1667, 0.2136], ["C", 0.1667, 0.6667, 0.227], ["C", 0.3333, 0.0, 0.227], ["C", 0.1667, 0.1667, 0.227], ["C", 0.3333, 0.5, 0.227], ["C", 0.5, 0.8333, 0.227], ["C", 0.5, 0.3333, 0.227], ["C", 0.6667, 0.6667, 0.227], ["C", 0.8333, 0.0, 0.227], ["C", 0.6667, 0.1667, 0.227], ["C", 0.8333, 0.5, 0.227], ["C", 0.0, 0.8333, 0.227], ["C", 0.0, 0.3333, 0.227], ["H", 0.1667, 0.6667, 0.2497], ["H", 0.3333, 0.0, 0.2497], ["H", 0.1667, 0.1667, 0.2497], ["H", 0.3333, 0.5, 0.2497], ["H", 0.5, 0.8333, 0.2497], ["H", 0.5, 0.3333, 0.2497], ["H", 0.6667, 0.6667, 0.2497], ["H", 0.8333, 0.0, 0.2497], ["H", 0.6667, 0.1667, 0.2497], ["H", 0.8333, 0.5, 0.2497], ["H", 0.0, 0.8333, 0.2497], ["H", 0.0, 0.3333, 0.2497], ["O", 0.2275, 0.9822, 0.7095], ["P", 0.5275, 0.8639, 0.7176], ["O", 0.8237, 0.7865, 0.6599], ["O", 0.2602, 0.8153, 0.8085], ["O", 0.5076, 0.5313, 0.9663], ["O", 0.9415, 0.5041, 0.7524], ["O", 0.0412, 0.6242, 0.8649], ["O", 0.3101, 0.6478, 0.6164], ["O", 0.6375, 0.8009, 0.9652], ["O", 0.9868, 0.8255, 0.8693], ["O", 0.2264, 0.2857, 0.8268], ["P", 0.1239, 0.1169, 0.8336], ["O", 0.8512, 0.5293, 0.9242], ["Ti", 0.3745, 0.526, 0.6466], ["O", 0.4957, 0.6504, 0.9219], ["O", 0.0042, 0.4118, 0.7094], ["P", 0.994, 0.8351, 0.9535], ["O", 0.1291, 0.8306, 0.9656], ["O", 0.3132, 0.388, 0.9248], ["O", 0.5885, 0.6878, 0.7517], ["O", 0.3095, 0.2081, 0.9635], ["O", 0.6727, 0.8741, 0.707], ["Ti", 0.6495, 0.4744, 0.6991], ["O", 0.3326, 0.7094, 0.8498], ["O", 0.8285, 0.6558, 0.6168], ["O", 0.268, 0.316, 0.6652], ["O", 0.976, 0.947, 0.7174], ["P", 0.8465, 0.6617, 0.6497], ["O", 0.1925, 0.1973, 0.7111], ["O", 0.9701, 0.0694, 0.8349], ["P", 0.4864, 0.1622, 0.6273], ["O", 0.3639, 0.66, 0.9656], ["O", 0.7632, 0.4071, 0.7128], ["O", 0.3607, 0.5167, 0.7989], ["O", 0.9918, 0.8404, 0.9226], ["O", 0.2114, 0.553, 0.6652], ["O", 0.5153, 0.9905, 0.705], ["O", 0.1273, 0.2969, 0.7782], ["O", 0.8602, 0.1567, 0.9663], ["O", 0.2892, 0.838, 0.6647], ["P", 0.2061, 0.3823, 0.8029], ["O", 0.0195, 0.5212, 0.616], ["O", 0.6987, 0.0267, 0.6575], ["O", 0.7768, 0.5652, 0.8598], ["O", 0.4933, 0.0299, 0.6151], ["P", 0.8199, 0.1802, 0.6488], ["O", 0.4112, 0.4978, 0.876], ["O", 0.0187, 0.0261, 0.6154], ["O", 0.998, 0.9728, 0.9673], ["O", 0.9703, 0.7166, 0.823], ["P", 0.1214, 0.0375, 0.7027], ["Ti", 0.3668, 0.9886, 0.6848], ["O", 0.8283, 0.1711, 0.6153], ["Ti", 0.155, 0.6702, 0.639], ["P", 0.2003, 0.2394, 0.9398], ["O", 0.4701, 0.1531, 0.6588], ["P", 0.0966, 0.6495, 0.753], ["O", 0.0411, 0.2202, 0.9261], ["O", 0.3494, 0.1616, 0.6147], ["O", 0.1807, 0.8189, 0.6144], ["O", 0.4532, 0.3208, 0.7092], ["Ti", 0.2227, 0.701, 0.8784], ["O", 0.2466, 0.5697, 0.9042], ["O", 0.6921, 0.8463, 0.6151], ["P", 0.3378, 0.3572, 0.6971], ["O", 0.7418, 0.6459, 0.7165], ["O", 0.165, 0.3172, 0.9667], ["O", 0.9617, 0.1827, 0.6589], ["O", 0.5284, 0.7921, 0.7979], ["O", 0.7775, 0.0297, 0.9186], ["O", 0.1931, 0.0999, 0.8619], ["O", 0.4971, 0.9919, 0.964], ["O", 0.5395, 0.8928, 0.7501], ["O", 0.2814, 0.4423, 0.7143], ["P", 0.9275, 0.6727, 0.8553], ["O", 0.1667, 0.0352, 0.8108], ["O", 0.48, 0.5059, 0.6169], ["O", 0.9799, 0.4808, 0.9649], ["O", 0.1794, 0.3258, 0.6165], ["O", 0.8567, 0.7031, 0.9671], ["Ti", 0.3052, 0.657, 0.8115], ["O", 0.8539, 0.2967, 0.9263], ["P", 0.8463, 0.4206, 0.9431], ["Ti", 0.1054, 0.1643, 0.6433], ["O", 0.0665, 0.767, 0.7643], ["O", 0.7993, 0.2284, 0.7412], ["O", 0.6216, 0.2996, 0.6157], ["O", 0.723, 0.5207, 0.6616], ["O", 0.5041, 0.7178, 0.6561], ["Ti", 0.1207, 0.8481, 0.8021], ["O", 0.1442, 0.4738, 0.8185], ["O", 0.1081, 0.0303, 0.6698], ["O", 0.2434, 0.8765, 0.8899], ["O", 0.7088, 0.3451, 0.9637], ["O", 0.9933, 0.6818, 0.6575], ["Ti", 0.135, 0.9641, 0.8908], ["O", 0.772, 0.911, 0.7666], ["O", 0.802, 0.2995, 0.6585], ["O", 0.4728, 0.5036, 0.6803], ["O", 0.1904, 0.1183, 0.9206], ["P", 0.8732, 0.3736, 0.7294], ["Ti", 0.7788, 0.8173, 0.7322], ["P", 0.3563, 0.5163, 0.9027], ["O", 0.1437, 0.6818, 0.7215], ["P", 0.6039, 0.8132, 0.7707], ["O", 0.3996, 0.7223, 0.7098], ["Ti", 0.6843, 0.8464, 0.6533], ["P", 0.8778, 0.1621, 0.933], ["O", 0.2064, 0.6281, 0.7687], ["Ti", 0.1996, 0.5539, 0.7044], ["P", 0.5022, 0.664, 0.9539]]}, "definitions": "The barrier for holes is the channel's valence edge less the insulator's, and that for electrons is the insulator's conduction edge less the channel's. By our own rule, the glass's valence edge passes over one filled level for every 20 anions, which in oxides usually puts it 0.2 to 0.7 eV under the highest, and with nitrogen can put it further. Its conduction edge passes over up to as many empty levels that are spread over fewer than ten atoms.", "notes_on_the_results": {"known_limit": "Against 12 measured cases on GaN and SiC, ten of this method's conduction edges were within about 0.8 eV, as often high as low. MgO's was about 3 eV too low, and that of an oxide of Al and Ti 1.5 eV too high. So a change in the barrier for electrons between insulators was no better than predicting none. "}, "run_times": ["r²SCAN and HSE06 on the channel's crystal (8 atoms): 8 s on 16 vCPUs (Intel Xeon).", "melt, quench and vibrations of the glass with PET-MAD, 6 runs (109 atoms): 1,399 to 1,584 s each on 4 vCPUs (AMD EPYC, Intel Xeon).", "r²SCAN relaxation of the glass in the DFT code, 6 runs (109 atoms): 301 to 1,093 s each on 16 vCPUs (AMD EPYC, Intel Xeon).", "levels of the glass in the DFT code, once with HSE06 and twice with dielectric-dependent PBE0, 6 runs (109 atoms): 375 to 1,435 s each on 16 vCPUs (AMD EPYC, Intel Xeon).", "melt and quench of the insulator on the channel with PET-MAD, 10 runs (279 atoms): 791 to 1,833 s each on 16 vCPUs (AMD EPYC, Intel Xeon).", "r²SCAN relaxation of the stack in the DFT code, 10 runs (375 atoms): 263 to 806 s each on 16 vCPUs (AMD EPYC, Intel Xeon)."]}